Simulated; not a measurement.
{"series": "N in place of the Si on the dangling bonds in a stack of Al₂O₃ on Si(001)", "what_changes": "the site", "about": "These values are gathered from the members' own records, and the series may have further members that aren't given here. A pair of members is compared in the methods that have both. The methods disagree on it if two put it in opposite orders, each by more than any stated margin, and it's otherwise too close to tell if one is within that margin. Signs are counted likewise. A percentage is null where the mean size is within the margin. Agreement between methods doesn't show that they're right.", "quantities": [{"quantity": "the energy that passivation takes up, in eV, with atoms exchanged with their elements and the Fermi level at mid-gap in Si", "methods_and_checks": ["Plane-wave PAW DFT, with waves that fade out about a cutoff of 510 eV and end at 561, the one k-point (¼, ¼, ¼) and 0.01 eV of Gaussian smearing. The meta-GGA r²SCAN and the screened hybrid HSE06 each relaxed all the atoms, at a fixed lattice. The learned potential PET-MAD proposed the forms. Each defect is in its lowest held charge, and a group such as OH is whole unless a note says otherwise. A layer's band edges are calculated apart, in the same functional on a k-mesh, and lined up by the potential at its inner atoms. They are the bulk material's, and lack a thin layer's confinement, though a monolayer's are those of the lone sheet. A crystal's have r²SCAN's shift from spin–orbit coupling, which nothing else has, and a glass's lie in the tails of its bands. Against 10 measured activation energies of H₂'s reaction with dangling bonds and of the H's loss, with zero-point terms, HSE06 was 0.35 eV off on average (16% of their size). That missed our marks, but beat predicting no change between like cases. The others' mean misses were: HISS 0.36 eV (17%), r²SCAN 0.39 eV (18%). At the Si and Ge of a channel, its barriers counted from H₂ in the gas were on average 0.33 eV too low (21%), and its energies to free an H atom 0.48 eV too high (18%). Some of the measured barriers count from H₂ dissolved in the oxide, which could move that first error by 0.1 eV (6%) either way. Those are all in Si, SiGe, SiC or SiO₂, and no other material's, passivant's or step's energy was checked. r²SCAN's anharmonic X–H stretches were on average 2.6% from 12 measured ones, some of them on free surfaces. That failed our check, as it did no better between like cases than predicting no change. Against 10 measured levels of dangling bonds at Si and SiC under SiO₂, HSE06 was 0.58 eV off on average (28% of the gap). That failed our check, as it did no better between like cases than predicting no change. On Si its +1/0 levels were on average 0.31 eV too low (28%), and its 0/−1 levels 0.13 eV too high (12%). On SiC those of a C adatom over a second-layer C, which may not be the measured centre, were 2.01 eV too high (62%). Against 46 measured levels of main-group defects in bulk crystals, placed in the middle of such stacks' channels, HSE06 gave a value for 43, and was 0.13 eV off on average (7% of the gap). That missed our marks, but beat predicting no change between like cases. Against 24 measured levels of transition metals placed likewise, HSE06 was 0.18 eV off on average (13% of the gap). That passed our check. Against 9 measured levels in insulators, which are less surely assigned, HSE06 gave a value for 7, and was 0.54 eV off on average (8% of the insulator's calculated gap), mostly too low. That missed our marks, but beat predicting no change between like cases. Against 36 measured valence offsets at insulators, HSE06 was 0.73 eV off on average (36% of their size), mostly too low. That missed our marks, but beat predicting no change between like cases. HSE06's isotropic hyperfine couplings were a median of 22% from 9 measured ones. That missed our marks, but beat predicting no change between like cases. For Al₂O₃ on Si(001), the HSE06 barrier for holes from Si into amorphous Al₂O₃, as a mean over its interfaces, is 0.44 eV (14%) under the median of 4 laboratories' measurements, which span 0.8 eV. For Al₂O₃ on Si(001), the HSE06 barrier for electrons from the valence edge of Si into amorphous Al₂O₃, as a mean over its interfaces, is 0.74 eV (22%) under the median of 2 laboratories' measurements. On Al₂O₃ on Si(001): The disorder of so small a cell leaves a built-in field of about 0.7 V/nm in the film, in HSE06, which shifts its levels with depth."], "members": [{"member": "a dangling bond on Si, backed by three Si, at H108, 0.9 Å into the Si from interface 1, the upper (001) face of Si under Al₂O₃", "note": "With the passivant: In HSE06's charge −1 and −2 every held start rebonded, so that the defect left the site at which it was made, or spread into the glass. A level to a charge that stayed includes that rearrangement, which needn't be undone when the carrier returns.", "HSE06": -1.38, "HISS": -1.39, "r²SCAN": -1.48}, {"member": "a dangling bond on Si, backed by three Si, at H126, 0.6 Å into the Si from interface 2, the lower (001) face of Si under Al₂O₃", "HSE06": -0.91, "HISS": -0.87, "r²SCAN": -0.98}], "agreement": {"margin": 0.05, "all methods": {"on_each_member's_sign": {"agree": 2, "disagree": 0}, "on_each_pair's_order": {"agree": 1, "disagree": 0}}, "HISS against HSE06": {"on_each_member's_sign": {"agree": 2, "disagree": 0}, "on_each_pair's_order": {"agree": 1, "disagree": 0}, "mean_difference": 0.015, "mean_absolute_difference_as_percent_of_the_mean_size": 2.2, "mean_absolute_difference_in_changes_between_members_as_percent_of_their_mean_size": 10.6}, "r²SCAN against HSE06": {"on_each_member's_sign": {"agree": 2, "disagree": 0}, "on_each_pair's_order": {"agree": 1, "disagree": 0}, "mean_difference": -0.085, "mean_absolute_difference_as_percent_of_the_mean_size": 7.4, "mean_absolute_difference_in_changes_between_members_as_percent_of_their_mean_size": 6.4}}}]}